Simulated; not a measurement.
{"formula": "Ti2CoIr2AgAl2", "space_group": "P-4m2", "property": "magnetic moments under pressure", "method": {"name": "r²SCAN, from cells of slightly less and more volume with the shape and atoms relaxed, at 0 K", "program": "dft", "known_error": "In our tests of r²SCAN on three strongly magnetic metals, the net moment's fall with pressure was within 12% of the measured one in two of them, but three times too small in YFe₂, and in 29 crystals whose d ln m/d ln V was 1 or more, another meta-GGA found no magnetic order in half, and typically differed by a factor of two in the rest."}, "notes": ["The values leave out spin–orbit coupling.", "The remaining notes are on the crystal's structure and ground state.", "r²SCAN puts the magnetic metals Cr, Fe and Co too low in energy beside many of their compounds, so one that has been made can seem unstable, most of all where that element is among its competing phases.", "r²SCAN can give a metal moments that are too large, or that the real one lacks, and can choose the wrong order."], "structure": {"cell": {"a": 4.305, "c": 6.201}, "sites": [["Ti", "2g", 0, 0.5, 0.237], ["Co", "1a", 0, 0, 0], ["Ir", "1b", 0.5, 0.5, 0], ["Ir", "1d", 0, 0, 0.5], ["Ag", "1c", 0.5, 0.5, 0.5], ["Al", "2g", 0, 0.5, 0.7592]], "relaxed_in": "r²SCAN", "starting_structure": "a calculated one from the Open Quantum Materials Database"}, "values": {"log_moment_slope_with_log_volume": 0.81, "hydrostatic_bulk_modulus_GPa": 195}, "ground_state": {"method": "r²SCAN", "program": "dft", "energy_above_hull_meV_per_atom": 100, "magnetic_order": "antiferromagnetic"}, "notes_on_the_results": {"notes": ["With 2% less and more volume (steps of 0.02 in ln V), and the shape and atoms relaxed, in the same magnetic order, the pressure changes by +4.07 and −3.72 GPa, which is a bulk modulus of 195 GPa. Each 1% of volume changes a by 0.33% and c by 0.35%.", "The integral of the spin density's size, which is 0.26 μB per atom, changes by −1.63% when squeezed and by +1.62% when stretched, so d ln m/d ln V is 0.81."]}, "run_times": {"this_property": ["r²SCAN relaxation in a fixed cell, 5 runs (16 atoms, 392 k-points, spin-polarised): from 19 s (1 step) to 72 s (2 steps) on 16 vCPUs, summing to 4.3 min."]}}